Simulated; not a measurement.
{"formula": "NiRuIr3", "space_group": "P2_1/m", "property": "magnetic ground state among collinear orders", "method": {"name": "r²SCAN", "program": "dft", "known_error": "On metals of V to Ni other than oxides and halides in our tests, it told rightly whether a magnet has a net moment or is an antiferromagnet in 82 of 96, made strong magnets' net moments 14% too large on average, and gave moments to 13 of 22 that have no magnetic order. Its competing phases and elements may have used any of our builds. Put on one zero, their energies agreed within 0.13 meV per atom in nine of ten, but about one magnetic run in fifty ended in another state."}, "notes": ["The moments are spins alone, and a site's is that within a sphere whose radius is about 0.4 of its atom's shortest bond.", "A label such as Ir1 counts that element's sites, in the structure's order.", "The values with spin–orbit coupling rest on a further run, with no atom moved and the spins started along c. All the others leave it out.", "The polarisation is averaged over about 0.1 eV.", "Moments that are too large can reverse the polarisation's sign, as they do in iron.", "In our tests r²SCAN made most magnetic metals' net moments too large, a few by over half. A weak moment can be several times too large, and even a large one may not be real."], "caution": "Some of these results are doubtful; see the notes after them.", "values": {"magnetic_order": "ferromagnetic", "kind_of_order_is_decided_in_this_method": false, "net_moment_μB_per_formula_unit": 1.38, "magnetisation_T": 0.24, "site_moments_μB": {"Ni": 0.55, "Ru": 0.36, "Ir1": 0.17, "Ir2": 0.1, "Ir3": 0.24}, "spin_polarisation_at_fermi_level_percent": 12, "with_spin_orbit": {"sizes_of_spin_moments_μB": {"Ni": 0.42, "Ru": 0.28, "Ir": {"from": 0.07, "to": 0.17}}, "net_spin_moment_μB_per_formula_unit": 1.04}, "without_it_on_the_same_k_points": {"sizes_of_spin_moments_μB": {"Ni": 0.54, "Ru": 0.35, "Ir": {"from": 0.09, "to": 0.24}}, "net_spin_moment_μB_per_formula_unit": 1.35}, "list_of_orders": [{"order": "parallel spins", "energy_meV_per_magnetic_atom": 0}, {"order": "no moments", "energy_meV_per_magnetic_atom": 2.3}]}, "structure": {"cell": {"a": 4.665, "b": 4.296, "c": 7.104, "beta": 109.11}, "sites": [["Ni", "2e", 0.2376, 0.25, 0.3017], ["Ru", "2e", 0.4413, 0.25, 0.6982], ["Ir", "2e", 0.0283, 0.25, 0.8957], ["Ir", "2e", 0.6334, 0.25, 0.1023], ["Ir", "2e", 0.8293, 0.25, 0.5029]], "relaxed_in": "r²SCAN", "starting_structure": "a calculated one from the Alexandria database"}, "ground_state": {"method": "r²SCAN", "program": "dft", "energy_above_hull_meV_per_atom": 83}, "notes_on_the_results": {"notes": ["By their coarse meshes of k-points, the list's energies can be several meV off.", "The magnetic order is undecided, since the lowest states are too close to rank with confidence. One of them has no moments, and the values are for another. DFT often gives a metal weak moments that the real one lacks, so this one's may not be real.", "This is the lowest state found from 43 collinear starts. The list's distances and energies, per Ni or Ru atom, are from rougher runs with fewer k-points, on the structure relaxed from parallel spins. With the two compared states relaxed and with the full k-points, the best other state lies 2.5 meV per Ni or Ru atom higher."]}}